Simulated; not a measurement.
{"series": "Fluorite oxides with 6 Sb on cation sites and 3 anion vacancies, in a cell of 32 formula units, stress-free", "what_changes": "the host", "about": "These values are gathered from the members' own records, and the series may have further members that aren't given here. A pair of members is compared in the methods that have both. The methods disagree on it if two put it in opposite orders, each by more than any stated margin, and it's otherwise too close to tell if one is within that margin. Signs are counted likewise. A percentage is null where the mean size is within the margin. Agreement between methods doesn't show that they're right.", "quantities": [{"quantity": "the monoclinic (P2₁/c) phase's energy over the polar phase's, in meV per formula unit", "methods_and_checks": ["DFT, from structures that the learned potential PET-MAD proposed. Each semilocal functional has its own relaxations, and any other method is a single point on those of r²SCAN+rVV10. The nearest checks against measurements follow, for r²SCAN+rVV10. The tetragonal phase's energy over the monoclinic's at 0 K, against the heats of that change in hot HfO2 and ZrO2: 28% too high on 2 values (mark 30%); the change is 98% off. This missed our marks. Whether the dopants with which one lab found a high remanent polarisation (Y, La, Sr, Ba, Nd, Sm and Er) favour polar over monoclinic HfO2, at 6.25%, more than those with a low one (Al, Ga, In, Mg, Co and Ni): 42 of 42 pairs go the right way. This met our marks. The order within either group wasn't tested. Which way HfO2's phases move with more Y, Sr, Ba, Mg or Ce, against experiment: 5 of 6 go the right way. This met our marks. The wrong one is Mg's."], "members": [{"member": "Hf0.5Zr0.5O2", "r²SCAN": -10.9, "PBEsol": -7.7, "LDA": 3.2, "HSE06": -23.3}, {"member": "HfO2", "r²SCAN+rVV10": 0.0, "r²SCAN": -15.0, "PBEsol": -10.8, "LDA": -0.2, "HSE06": -27.0}, {"member": "ZrO2", "r²SCAN": -7.4, "PBEsol": -5.5, "LDA": 5.9, "HSE06": -21.5}]}, {"quantity": "the tetragonal (P4₂/nmc) phase's energy over the polar phase's, in meV per formula unit", "methods_and_checks": ["DFT, from structures that the learned potential PET-MAD proposed. Each semilocal functional has its own relaxations, and any other method is a single point on those of r²SCAN+rVV10. The nearest checks against measurements follow, for r²SCAN+rVV10. The tetragonal phase's energy over the monoclinic's at 0 K, against the heats of that change in hot HfO2 and ZrO2: 28% too high on 2 values (mark 30%); the change is 98% off. This missed our marks. Whether the dopants with which one lab found a high remanent polarisation (Y, La, Sr, Ba, Nd, Sm and Er) favour polar over monoclinic HfO2, at 6.25%, more than those with a low one (Al, Ga, In, Mg, Co and Ni): 42 of 42 pairs go the right way. This met our marks. The order within either group wasn't tested. Which way HfO2's phases move with more Y, Sr, Ba, Mg or Ce, against experiment: 5 of 6 go the right way. This met our marks. The wrong one is Mg's."], "members": [{"member": "Hf0.5Zr0.5O2", "note": "A cell that was begun as the Pbcn phase ended nearest to the tetragonal one, 6.1 meV per formula unit lower in r²SCAN+rVV10, and isn't counted. Its own record lists a doubt. The cell that is listed as tetragonal is so only on average. It has distorted with the cell's own period, and only 62% of the Hf and Zr that could have eight bonds keep them. An undistorted tetragonal phase would lie higher. In r²SCAN, the tetragonal phase distorted past our own limits for counting it as that phase.", "PBEsol": -10.7, "LDA": -21.3, "HSE06": -5.0}, {"member": "HfO2", "note": "Its own record lists a doubt. The cell that is listed as tetragonal is so only on average. It has distorted with the cell's own period, and only 43% of the Hf and Zr that could have eight bonds keep them. An undistorted tetragonal phase would lie higher.", "r²SCAN": -11.4, "PBEsol": -12.9, "LDA": -19.6, "HSE06": -14.5}, {"member": "ZrO2", "note": "Its own record lists a doubt. The cell that is listed as tetragonal is so only on average. It has distorted with the cell's own period, and only 55% of the Hf and Zr that could have eight bonds keep them. An undistorted tetragonal phase would lie higher.", "r²SCAN": -27.4, "PBEsol": -28.1, "LDA": -39.2, "HSE06": -26.3}]}, {"quantity": "the polar phase's gap, in eV", "methods_and_checks": ["DFT, from structures that the learned potential PET-MAD proposed. Each semilocal functional has its own relaxations, and any other method is a single point on those of r²SCAN+rVV10. The gap counts a defect's level. The nearest checks against measurements follow. The HSE06 gap, against a film of Hf0.5Zr0.5O2: 6% too high on 1 value (mark 10%). This met our marks."], "members": [{"member": "Hf0.5Zr0.5O2", "r²SCAN+rVV10": 2.75, "r²SCAN": 2.82, "PBEsol": 2.34, "LDA": 2.29, "HSE06": 3.44}, {"member": "HfO2", "r²SCAN+rVV10": 2.8, "r²SCAN": 2.89, "PBEsol": 2.38, "LDA": 2.33, "HSE06": 3.49}, {"member": "ZrO2", "r²SCAN+rVV10": 2.67, "r²SCAN": 2.75, "PBEsol": 2.28, "LDA": 2.22, "HSE06": 3.37}], "agreement": {"margin": 0.03, "all methods": {"on_each_member's_sign": {"agree": 3, "disagree": 0}, "on_each_pair's_order": {"agree": 3, "disagree": 0}}, "r²SCAN against r²SCAN+rVV10": {"on_each_member's_sign": {"agree": 3, "disagree": 0}, "on_each_pair's_order": {"agree": 3, "disagree": 0}, "mean_difference": 0.08, "mean_absolute_difference_as_percent_of_the_mean_size": 2.9, "mean_absolute_difference_in_changes_between_members_as_percent_of_their_mean_size": 15.4}, "PBEsol against r²SCAN+rVV10": {"on_each_member's_sign": {"agree": 3, "disagree": 0}, "on_each_pair's_order": {"agree": 3, "disagree": 0}, "mean_difference": -0.407, "mean_absolute_difference_as_percent_of_the_mean_size": 14.8, "mean_absolute_difference_in_changes_between_members_as_percent_of_their_mean_size": 23.1}, "LDA against r²SCAN+rVV10": {"on_each_member's_sign": {"agree": 3, "disagree": 0}, "on_each_pair's_order": {"agree": 3, "disagree": 0}, "mean_difference": -0.46, "mean_absolute_difference_as_percent_of_the_mean_size": 16.8, "mean_absolute_difference_in_changes_between_members_as_percent_of_their_mean_size": 15.4}, "HSE06 against r²SCAN+rVV10": {"on_each_member's_sign": {"agree": 3, "disagree": 0}, "on_each_pair's_order": {"agree": 3, "disagree": 0}, "mean_difference": 0.693, "mean_absolute_difference_as_percent_of_the_mean_size": 25.3, "mean_absolute_difference_in_changes_between_members_as_percent_of_their_mean_size": 7.7}}}, {"quantity": "the barrier to uniform reversal across the cation planes, in meV per formula unit", "methods_and_checks": ["DFT, from structures that the learned potential PET-MAD proposed. Each semilocal functional has its own relaxations, and any other method is a single point on those of r²SCAN+rVV10. A barrier is its top over the starting state, so it leaves out the larger climb from any lower structure on the way. Barriers have no measured values. The nearest checks against measurements follow, for r²SCAN+rVV10. The steepest slope of a uniform reversal's energy against its polarisation, on the route where it's least, against the coercive fields along c of (111) HfO2 films with Ce, Y or Zr: 7.7 times as large on 5 values (mark 50%). This missed our marks. Films switch by nuclei and moving walls."], "members": [{"member": "Hf0.5Zr0.5O2", "r²SCAN+rVV10": 167.2, "r²SCAN": 179.9, "PBEsol": 163.3, "LDA": 157.4, "HSE06": 197.5}, {"member": "HfO2", "r²SCAN+rVV10": 181.0, "r²SCAN": 194.5, "PBEsol": 175.7, "LDA": 169.5, "HSE06": 210.6}, {"member": "ZrO2", "r²SCAN+rVV10": 148.7, "r²SCAN": 161.3, "PBEsol": 146.5, "LDA": 140.5, "HSE06": 180.7}], "agreement": {"margin": 2.0, "all methods": {"on_each_member's_sign": {"agree": 3, "disagree": 0}, "on_each_pair's_order": {"agree": 3, "disagree": 0}}, "r²SCAN against r²SCAN+rVV10": {"on_each_member's_sign": {"agree": 3, "disagree": 0}, "on_each_pair's_order": {"agree": 3, "disagree": 0}, "mean_difference": 12.9, "mean_absolute_difference_in_changes_between_members_as_percent_of_their_mean_size": 2.8}, "PBEsol against r²SCAN+rVV10": {"on_each_member's_sign": {"agree": 3, "disagree": 0}, "on_each_pair's_order": {"agree": 3, "disagree": 0}, "mean_difference": -3.8, "mean_absolute_difference_as_percent_of_the_mean_size": 2.3, "mean_absolute_difference_in_changes_between_members_as_percent_of_their_mean_size": 9.6}, "LDA against r²SCAN+rVV10": {"on_each_member's_sign": {"agree": 3, "disagree": 0}, "on_each_pair's_order": {"agree": 3, "disagree": 0}, "mean_difference": -9.83, "mean_absolute_difference_as_percent_of_the_mean_size": 5.9, "mean_absolute_difference_in_changes_between_members_as_percent_of_their_mean_size": 10.2}, "HSE06 against r²SCAN+rVV10": {"on_each_member's_sign": {"agree": 3, "disagree": 0}, "on_each_pair's_order": {"agree": 3, "disagree": 0}, "mean_difference": 30.6, "mean_absolute_difference_as_percent_of_the_mean_size": 18.5, "mean_absolute_difference_in_changes_between_members_as_percent_of_their_mean_size": 7.4}}}, {"quantity": "the barrier on the lowest free path found, in meV per formula unit", "methods_and_checks": ["DFT, from structures that the learned potential PET-MAD proposed. Each semilocal functional has its own relaxations, and any other method is a single point on those of r²SCAN+rVV10. A barrier is its top over the starting state, so it leaves out the larger climb from any lower structure on the way. On a free path the rows of atoms needn't reverse in step, so its barrier depends on the cell's size. The main method is r²SCAN+rVV10. The other methods have only the saddle that is highest in the main one. Barriers have no measured values. The nearest checks against measurements follow, for r²SCAN+rVV10. The steepest slope of a uniform reversal's energy against its polarisation, on the route where it's least, against the coercive fields along c of (111) HfO2 films with Ce, Y or Zr: 7.7 times as large on 5 values (mark 50%). This missed our marks. Films switch by nuclei and moving walls."], "members": [{"member": "Hf0.5Zr0.5O2", "note": "Not every route had a reversed state to search towards.", "r²SCAN+rVV10": 74.3, "r²SCAN": 80.1, "PBEsol": 70.2, "LDA": 68.3, "HSE06": 87.7}, {"member": "HfO2", "note": "Not every route had a reversed state to search towards.", "r²SCAN": 45.4, "PBEsol": 40.5, "LDA": 41.7, "HSE06": 42.8}, {"member": "ZrO2", "note": "Not every route had a reversed state to search towards.", "r²SCAN+rVV10": 69.9, "r²SCAN": 74.1, "PBEsol": 67.4, "LDA": 66.0, "HSE06": 81.3}]}, {"quantity": "the polarisation that reverses across the cation planes, in μC/cm²", "methods_and_checks": ["DFT, from structures that the learned potential PET-MAD proposed. Each semilocal functional has its own relaxations, and any other method is a single point on those of r²SCAN+rVV10. The nearest checks against measurements follow, for r²SCAN+rVV10. The polarisation by the tetragonal route, against spontaneous ones inferred from Y-doped HfO2 films: 12% off on 3 values (mark 20%). This met our marks. That polarisation, against √3 times the remanent one of (111) HfO2 films with Ce, Y or Zr: 2.1 times as large on 5 values (mark 20%); the changes are 46% off; 2 of 2 go the right way. This missed our marks. A remanent value counts only the part of a film that is polar and switches."], "members": [{"member": "Hf0.5Zr0.5O2", "r²SCAN+rVV10": 73.6, "r²SCAN": 74.8, "PBEsol": 72.6, "LDA": 72.4}, {"member": "HfO2", "r²SCAN+rVV10": 74.7, "r²SCAN": 76.2, "PBEsol": 73.7, "LDA": 73.2}, {"member": "ZrO2", "r²SCAN+rVV10": 73.1, "r²SCAN": 74.3, "PBEsol": 72.2, "LDA": 72.2}], "agreement": {"margin": 0.3, "all methods": {"on_each_member's_sign": {"agree": 3, "disagree": 0}, "on_each_pair's_order": {"agree": 2, "disagree": 0, "too_close_to_tell": 1}}, "r²SCAN against r²SCAN+rVV10": {"on_each_member's_sign": {"agree": 3, "disagree": 0}, "on_each_pair's_order": {"agree": 3, "disagree": 0}, "mean_difference": 1.3, "mean_absolute_difference_as_percent_of_the_mean_size": 1.8, "mean_absolute_difference_in_changes_between_members_as_percent_of_their_mean_size": 18.7}, "PBEsol against r²SCAN+rVV10": {"on_each_member's_sign": {"agree": 3, "disagree": 0}, "on_each_pair's_order": {"agree": 3, "disagree": 0}, "mean_difference": -0.967, "mean_absolute_difference_as_percent_of_the_mean_size": 1.3, "mean_absolute_difference_in_changes_between_members_as_percent_of_their_mean_size": 6.3}, "LDA against r²SCAN+rVV10": {"on_each_member's_sign": {"agree": 3, "disagree": 0}, "on_each_pair's_order": {"agree": 2, "disagree": 0, "too_close_to_tell": 1}, "mean_difference": -1.2, "mean_absolute_difference_as_percent_of_the_mean_size": 1.6, "mean_absolute_difference_in_changes_between_members_as_percent_of_their_mean_size": 37.5}}}]}